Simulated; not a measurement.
{"formula": "Rb4AuCl3", "space_group": "Cmmm", "property": "band gap", "method": {"name": "HSE06, without phonons or spin–orbit coupling, but for the values that name the coupling", "program": "dft", "known_error": "In our tests on 150 semiconductors to which it gave 1 to 4 eV, HSE06 missed the measured gap by 0.3 eV on average, and was up to about 1 eV too narrow in ionic ones."}, "notes": ["The change that spin–orbit coupling makes to the gap is from HSE06 made self-consistent with it.", "In our tests on 16 gaps under 4 eV, HSE06 with the coupling was 0.2 eV narrower than measured on average, and it can be 1 eV narrower in an ionic crystal.", "Coordinates of k are in the reciprocal axes of the conventional cell."], "structure": {"cell": {"a": 9.409, "b": 13.249, "c": 4.661}, "sites": [["Rb", "4g", 0.2405, 0, 0], ["Rb", "4j", 0, 0.2457, 0.5], ["Au", "2c", 0.5, 0, 0.5], ["Cl", "2d", 0, 0, 0.5], ["Cl", "4e", 0.25, 0.25, 0]], "relaxed_in": "r²SCAN+rVV10", "starting_structure": "a calculated one from the Alexandria database"}, "values": {"band_gap_eV": 3.98, "gap_type": "direct", "valence_top_at": "zone-boundary point k = (0, 0, 0.5)", "conduction_bottom_at": "zone-boundary point k = (0, 0, 0.5)", "least_direct_gap_eV": 3.98, "band_gap_with_spin_orbit_eV": 3.91, "least_direct_gap_with_spin_orbit_eV": 3.91}, "ground_state": {"method": "r²SCAN+rVV10", "program": "dft", "energy_above_hull_meV_per_atom": 39, "band_gap_eV": 3.69, "band_gap_with_spin_orbit_eV": 3.59, "magnetic_order": "none"}, "notes_on_the_results": {"notes": ["The valence bands are as high at the zone-boundary point k = (0.5, 0.5, 0.5), to within 0.01 eV."]}, "run_times": {"this_property": ["HSE06 single point with band energies, 2 runs (8 atoms): 6 s (12 k-points, bands at 1 k-point) and 11 s (16 k-points, bands at 2 k-points) on 16 vCPUs (Intel Xeon).", "HSE06+SOC single point with band energies (8 atoms, 12 k-points, bands at 1 k-point): 31 s on 16 vCPUs (Intel Xeon).", "Together these used 13 vCPU-minutes."]}}